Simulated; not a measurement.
{"formula": "SrHBr", "space_group": "P4/nmm", "property": "band gap under pressure", "method": {"name": "r²SCAN, from cells of slightly less and more volume with the shape and atoms relaxed, at 0 K", "program": "dft", "known_error": "In our tests of r²SCAN on nine mostly stiff crystals without moments, the gap's dE/d ln V was on average 1.0 eV from the measured one and its dE/dP 7 meV per GPa, though a soft crystal's error per GPa can be many times that."}, "notes": ["The remaining notes are on the crystal's structure and ground state.", "The gap in r²SCAN is typically 20 to 30% too narrow, by our tests."], "structure": {"origin_choice": 2, "cell": {"a": 4.225, "c": 7.329}, "sites": [["Sr", "2c", 0.25, 0.25, 0.1866], ["H", "2a", 0.75, 0.25, 0], ["Br", "2c", 0.25, 0.25, 0.6531]], "relaxed_in": "r²SCAN", "starting_structure": "a calculated one from the Materials Project"}, "values": {"gap_slope_with_pressure_meV_per_GPa": -83.7, "gap_slope_with_log_volume_eV": 2.92, "least_direct_gap_slope_with_log_volume_eV": 2.92, "hydrostatic_bulk_modulus_GPa": 34.9}, "ground_state": {"method": "r²SCAN", "program": "dft", "energy_above_hull_meV_per_atom": 0, "band_gap_eV": 4.27, "magnetic_order": "none"}, "notes_on_the_results": {"notes": ["With 2% less and more volume (steps of 0.02 in ln V), and the shape and atoms relaxed, the pressure changes by +0.74 and −0.65 GPa, which is a bulk modulus of 34.9 GPa. Each 1% of volume changes a by 0.20% and c by 0.61%.", "The r²SCAN gap changes by −60 meV when squeezed and by +57 meV when stretched, so dE/d ln V is 2.92 eV and dE/dP is −83.7 meV per GPa.", "The gap stays direct, so the least direct gap has nearly the same slope."]}, "run_times": {"this_property": ["r²SCAN relaxation in a fixed cell, 7 runs (6 atoms, 294 k-points): from 8 s (1 step) to 12 s (4 steps) on 4 vCPUs (AMD EPYC), summing to 66 s.", "r²SCAN single point with band energies, 3 runs (6 atoms, 64 k-points): from 5 s (bands at 44 k-points) to 5 s (bands at 26 k-points) on 4 vCPUs (AMD EPYC), summing to 15 s.", "Together these used 5.4 vCPU-minutes."]}}